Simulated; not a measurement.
{"formula": "BaAgSeF", "space_group": "P4/nmm", "property": "point defect", "of": {"defect": "Sr on Ag's site"}, "method": {"name": "r²SCAN supercell at one k-point, searched from several starting structures in PBEsol, relaxed in VASP, given its energies by single points in our DFT code, corrected for its size, and set against HSE06's band edges", "program": "VASP 6.6.1 for the supercells' structures, with our DFT code for their energies, our DFT code for the band edges and the permittivity, and pydefect 0.10.1 for the correction", "known_error": "Twenty donors' levels were 0.15 eV from measured ones on average, but the seven deeper than 0.1 eV were 0.4 off and the worst 1.4; formation energies were 0.5 eV off for Schottky and Frenkel pairs, nearly all in halides, and a like calculation of neutral oxygen vacancies was 0.8 eV off. All those tests but the oxygen vacancies' had VASP's energies for the supercells, and not our DFT code's. The cells weren't relaxed again in our DFT code, which would usually change the energies only slightly."}, "notes": ["Charges from +1 to −1 were calculated, in a supercell of 48 atoms whose images lie 9.7 Å apart. There, at one mean-value k-point, away from Γ, VASP relaxed nine defect structures with PBEsol, and then, with r²SCAN, the best at each charge that the defect held. A relaxation stops, often at its first step in the second functional, once it is predicted to gain under 4 meV more in the first or 8 meV in the second, and that gain is counted. One that runs out of steps may have up to 50 meV left. The size correction (after Kumagai and Oba) uses a static permittivity of 12.7 to 14.8 by axis.", "F₂ is taken as no richer than at 1000 K and 1 bar, and all else is at 0 K.", "Only the nearest neighbours are listed, so longer bonds may be left out.", "The remaining notes are on the crystal's structure and ground state.", "r²SCAN puts Cu's and Ag's filled d levels too high, so such a compound's gap is typically 0.6 to 1.1 eV too narrow, and can close."], "caution": "Some of these results are doubtful; see the notes after them.", "values": {"host_band_gap_eV": 2.27, "stable_charges": [1, 0], "further_charges_may_be_stable": true, "transition_levels": [{"charges": "+1/0", "above_valence_band_eV": null, "below_conduction_band_eV": null}], "formation_energy_with_fermi_level_at_valence_band_top_eV": {"+1": 0.83, "0": null, "-1": 5.49}, "formation_energy_with_fermi_level_in_mid_gap_eV": 1.96, "growth_for_these_energies": {"favours_the_defect": "most", "chemical_potentials_from_elements_at_0_K_eV": {"Sr": -4.03, "Ag": 0.0}, "in_equilibrium_with": ["elemental Ag", "solid BaSe from the Materials Project", "solid SrF₂ from the Materials Project"]}, "unpaired_electrons": {"+1": 0, "0": 1}}, "structure": {"origin_choice": 2, "cell": {"a": 4.354, "c": 9.489}, "sites": [["Ag", "2a", 0.75, 0.25, 0], ["Ba", "2c", 0.25, 0.25, 0.3411], ["Se", "2c", 0.25, 0.25, 0.8185], ["F", "2b", 0.75, 0.25, 0.5]], "relaxed_in": "r²SCAN", "starting_structure": "a calculated one from the Materials Project"}, "ground_state": {"method": "r²SCAN", "program": "our DFT code", "energy_above_hull_meV_per_atom": 0, "magnetic_order": "none"}, "notes_on_the_results": {"notes": ["Aligned by the mean electrostatic potential, HSE06's valence-band top lies 0.39 eV below r²SCAN's, and its conduction-band bottom 0.17 eV above r²SCAN's, whose gap is 1.71 eV with the supercell's settings. Unless it is said below, a deep level stays put while those edges move, so its depth changes by that edge's shift.", "The formation energies and levels are from single points in our DFT code with r²SCAN, at the same k-point, on the structures that VASP relaxed: the perfect cell's and the defect's at charges of +1, 0 and −1, and also as the trapped electron distorts it. The elements' energies are our DFT code's too, as the chemical potentials are. The structures, the spins, the orbitals that decide which states count and the relaxation that follows a capture are VASP's. So are r²SCAN's own gap and band edges above.", "It isn't known whether the defect can turn negative.", "At a charge of +1, it has 4 Se at 2.87 Å and 4 Ag at 3.25 to 3.29 Å, where Ag had 4 Se at 2.78 Å and 4 Ag at 3.08 Å. At a charge of 0 the defect has the localised electron. 27% of its orbital is on one Ag, with 39% in all on four Se and 7% on another Ag nearby. The first Ag's 4 bonds to Se, of 2.68 to 2.90 Å, lengthen by between 0.05 and 0.38 Å.", "At a charge of −1 it or the atoms near it can rearrange, but the best such structure that was found misses being stable by 0.35 eV where it comes nearest: it has 4 Se at 2.89 to 2.98 Å and 3 Ag at 3.06 to 3.32 Å, where Ag had 4 Se at 2.78 Å and 4 Ag at 3.08 Å (of which 1 Ag is now 3.61 Å away), and lies 0.4 Å off the site, and one Se atom has moved 0.7 Å off its site.", "The following capture's numbers are only for information, and aren't settled, since the energy of one of its two charges isn't. At a charge of 0 the defect can capture a hole from the valence-band top, which frees 2.04 eV. The atoms then move, by 7.0 amu^½ Å in mass-weighted distance, and give 0.67 eV to phonons, so the emission peaks at 1.37 eV. Of that relaxation, 0.22 eV is the correction for the cell's size, mostly for the ions' polarisation beyond it. The motion and its forces are only those within the cell. By the forces that set off that motion, the phonons' mean energy is 16 meV, and so the Huang–Rhys factor is 42. That makes the band 0.24 eV wide at half its height in the cold, and 0.45 eV at 300 K. The two states' parabolas cross 0.70 eV up, which is the classical barrier to capture without light. Any error in HSE06's gap passes into these energies.", "At a charge of 0 the electron is loosely trapped. In our tests such ones came out up to 1.1 eV deeper than in HSE06, so that charge's energy and levels aren't settled.", "These numbers aren't settled, and are only for information. With the Fermi level at the valence-band top, the formation energy came out at 2.87 eV at a charge of 0. A localised carrier's energy is from an orbital of the distorted cell without it, and moves with its band edge from r²SCAN to HSE06. Counted from the valence-band top, the runs put the level (+1/0) at 2.04 eV."]}, "run_times": {"this_property": ["Our DFT code, r²SCAN single point (8 atoms, 64 k-points): 11 s on 4 vCPUs (AMD EPYC).", "Our DFT code, HSE06 single point (8 atoms, 64 k-points): 13 s on 16 vCPUs (AMD EPYC).", "Our DFT code, r²SCAN single point with band energies (8 atoms, 147 k-points, bands at 4 k-points): 11 s on 4 vCPUs (AMD EPYC).", "Our DFT code, r²SCAN DFPT Γ-point phonons, permittivity and Born charges with their ground state (8 atoms, 72 k-points, further k-points of its own for the field's response): 31 s on 16 vCPUs (AMD EPYC).", "pydefect, finite-size charge corrections, 12 runs: 2 to 4 s each on 4 vCPUs (AMD EPYC), summing to 35 s.", "Our DFT code, r²SCAN single point, 5 runs (48 atoms, 1 k-point): from 15 s to 1.7 min (charged cell) on 4 vCPUs (Intel Xeon), summing to 4.4 min.", "Our DFT code, r²SCAN single point with band energies (8 atoms, 147 k-points, bands at 16 k-points): 11 s on 4 vCPUs (Intel Xeon).", "Its runs, timed or not, include those on the perfect crystal, and any on an element, but not those behind its hull of competing phases."]}}